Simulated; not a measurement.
{"formula": "Ba2BiNbO6", "space_group": "C2/m", "property": "band gap under pressure", "method": {"name": "r²SCAN, from cells of slightly less and more volume with the shape and atoms relaxed, at 0 K", "program": "dft", "known_error": "In our tests of r²SCAN on nine mostly stiff crystals without moments, the gap's dE/d ln V was on average 1.0 eV from the measured one and its dE/dP 7 meV per GPa, though a soft crystal's error per GPa can be many times that."}, "notes": ["The slopes leave out spin–orbit coupling, which can change them.", "The remaining notes are on the crystal's structure and ground state.", "With spin–orbit coupling a gap in r²SCAN is usually too narrow, so it needn't be nearer the real one than the gap without."], "values": {"gap_slope_with_pressure_meV_per_GPa": -29.0, "gap_slope_with_log_volume_eV": 3.88, "least_direct_gap_slope_with_log_volume_eV": 3.88, "hydrostatic_bulk_modulus_GPa": 133}, "structure": {"cell": {"a": 10.46, "b": 6.045, "c": 6.111, "beta": 125.28}, "sites": [["Ba", "4i", 0.2489, 0, 0.744], ["Bi", "2a", 0, 0, 0], ["Nb", "2d", 0, 0.5, 0.5], ["O", "4i", 0.271, 0, 0.2064], ["O", "8j", 0.0351, 0.2675, 0.3075]], "relaxed_in": "r²SCAN", "starting_structure": "a calculated one from the Open Quantum Materials Database"}, "ground_state": {"method": "r²SCAN", "program": "dft", "energy_above_hull_meV_per_atom": 22, "band_gap_eV": 2.38, "band_gap_with_spin_orbit_eV": 2.01, "magnetic_order": "none"}, "notes_on_the_results": {"notes": ["With 2% less and more volume (steps of 0.02 in ln V), and the shape and atoms relaxed, the pressure changes by +2.79 and −2.55 GPa, which is a bulk modulus of 133 GPa. Each 1% of volume changes a by 0.33%, b by 0.38% and c by 0.25%, and the angles too.", "The r²SCAN gap changes by −80 meV when squeezed and by +75 meV when stretched, so dE/d ln V is 3.88 eV and dE/dP is −29.0 meV per GPa.", "The least direct gap changes by −80 meV when squeezed and by +75 meV when stretched, so its dE/d ln V is 3.88 eV and its dE/dP is −29.1 meV per GPa.", "The remaining notes are on the crystal's structure and ground state.", "The crystal's relaxation began in space group P-1 with 10 atoms in the primitive cell, and ended within 0.03 Å of the higher symmetry of space group C2/m.", "Without spin–orbit coupling, a wide gap in r²SCAN of an oxide of Bi is typically within about 10% of the measured edge of absorption."]}, "run_times": {"this_property": ["r²SCAN relaxation in a fixed cell, 11 runs (10 atoms, 6×6×6 k-mesh): from 8 s (1 step) to 30 s (5 steps) on 16 vCPUs, summing to 3.5 min.", "r²SCAN single point with band energies, 3 runs (10 atoms, 4×4×4 k-mesh, bands at 119 k-points): 6 to 8 s each on 16 vCPUs, summing to 21 s.", "Together these used 61 vCPU-minutes."]}}